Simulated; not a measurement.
{"formula": "Ba(O2)2", "space_group": "C2/c", "property": "a calculation that gave no result", "of": {"calculation": "the electrons' response", "settings": {"functional": "hse06"}}, "method": {"name": "the electrons' response in HSE06, for the crystal as relaxed in r²SCAN", "program": "dft"}, "notes": ["The remaining notes are on the crystal's structure and ground state.", "r²SCAN can give a metal moments that are too large, or that the real one lacks, and can choose the wrong order."], "caution": "The crystal's structure or ground state is in some doubt; see the notes after the results.", "structure": {"cell": {"a": 5.113, "b": 8.391, "c": 6.74, "beta": 91.89}, "sites": [["Ba", "4e", 0, 0.149, 0.25], ["O", "8f", 0.0636, 0.1685, 0.6617], ["O", "8f", 0.0909, 0.4586, 0.0419]], "relaxed_in": "r²SCAN", "starting_structure": "a calculated one from the Alexandria database"}, "ground_state": {"method": "r²SCAN", "program": "dft", "energy_above_hull_meV_per_atom": 58, "magnetic_order": "ferromagnetic", "kind_of_order_is_decided_in_this_method": false}, "notes_on_the_results": {"notes": ["The electrons, or their response, did not reach self-consistency.", "The remaining notes are on the crystal's structure and ground state.", "The magnetic order is undecided, since the lowest states are too close to rank with confidence.", "The crystal's O₂ or O₃ groups have unpaired electrons, which r²SCAN spreads into a band. The superoxides of K, Rb and Cs are really insulators (Kováčik et al., 2012, arXiv:1206.1423), and this crystal may well be one too."]}, "run_times": {"this_calculation": ["HSE06 single point, 2 runs (10 atoms, 60 k-points, spin-polarised): 47 to 51 s each on 16 vCPUs (AMD EPYC).", "HSE06 DFPT permittivity and Born charges with their ground state, stopped by an error, 2 runs (10 atoms, 60 k-points, spin-polarised): 8.0 to 8.2 min each on 32 vCPUs (AMD EPYC).", "Together these used 9.1 vCPU-hours."]}}